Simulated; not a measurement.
{"formula": "RbBi2", "space_group": "Fd-3m", "property": "relaxed structure and ground state", "method": {"name": "r²SCAN", "program": "dft", "spin_orbit_shift_from": {"band gap": "r²SCAN+SOC", "formation energy": "r²SCAN+SOC"}, "in_general": "The crystal is relaxed with density functional theory in a plane-wave PAW code, using r²SCAN, a meta-GGA functional, with spin. DFT starts from a learned potential's guess (PET-MAD or PET-OMat) where that lies near the starting structure, and from the starting structure too where the guess goes far. A few collinear magnetic orders are tried wherever a moment survives, and the relaxation keeps the starting symmetry unless such an order lowers it. All this is at 0 K, for perfectly ordered crystals, without zero-point energy, spin–orbit coupling, a Hubbard U or long-range dispersion forces."}, "structure": {"origin_choice": 2, "cell": {"a": 9.625}, "sites": [["Rb", "8a", 0.125, 0.125, 0.125], ["Bi", "16d", 0.5, 0.5, 0.5]], "relaxed_in": "r²SCAN", "starting_structure": "a calculated one from the Materials Project", "before_relaxation": {"space_group": "Fd-3m", "origin_choice": 2, "cell": {"a": 9.603}, "sites": [["Rb", "8a", 0.125, 0.125, 0.125], ["Bi", "16d", 0.5, 0.5, 0.5]]}}, "values": {"volume_Å3_per_atom": 37.15, "density_g_per_cm3": 7.5, "formation_energy_eV_per_atom": -0.366, "cohesive_energy_eV_per_atom": 2.14, "band_gap_eV": 0.0, "formation_energy_with_spin_orbit_eV_per_atom": -0.392, "band_gap_with_spin_orbit_eV": 0.0, "magnetic_order": "none"}, "notes_on_the_results": {"notes": ["Relaxed RbBi₂: space group Fd-3m, 6 atoms in the primitive cell, 37.15 Å³ per atom, 7.50 g/cm³", "Neighbours: Rb has 12 Bi at 3.99 Å and 4 Rb at 4.17 Å. Bi has 6 Bi at 3.40 Å and 6 Rb at 3.99 Å.", "Formation energy: −0.366 eV per atom, from bcc Rb (space group Im-3m) and rhombohedral Bi (space group R-3m).", "The final k-mesh (8×8×8) was chosen by PBEsol single points, as the coarsest of those tried that came within 3 meV per atom and 0.03 GPa of a run with 27,000 points. A metal's energy can swing from one mesh to the next, so the next finer ones needn't come as near.", "Magnetism: no moments survive from a start with parallel spins. The first, coarse run had moments, which died in the relaxation.", "Band gap (r²SCAN): none, so it is a metal. The density of states at the Fermi level, averaged over about 0.1 eV, is 0.40 per eV per atom. It comes from the bands on a denser k-mesh, of about 3,000 points, which leaves it uncertain by about 5%.", "In r²SCAN it is a metal with spin–orbit coupling and without it.", "In r²SCAN the coupling lowers the formation energy by 0.026 eV per atom, to −0.392."]}, "run_times": {"this_calculation": ["r²SCAN single point, 3 runs (6 atoms): from 7 s (4×4×4 k-mesh, spin-polarised) to 12 s (6×6×6 k-mesh, spin-polarised, light settings) on 4 vCPUs, summing to 27 s.", "r²SCAN relaxation, 3 runs (6 atoms, 4 steps): from 9 s (6×6×6 k-mesh, spin-polarised) to 17 s (8×8×8 k-mesh) on 4 vCPUs, summing to 37 s.", "PBEsol single point, 14 runs (6 atoms): from 6 s (5×5×5 k-mesh) to 2.1 min (30×30×30 k-mesh) on 4 vCPUs (Intel Xeon), summing to 5.5 min.", "r²SCAN single point with band energies (6 atoms, 8×8×8 k-mesh, bands at 132 k-points): 35 s on 4 vCPUs (Intel Xeon).", "r²SCAN single point with density of states (6 atoms, 8×8×8 k-mesh, 16×16×16 k-mesh for the density of states): 16 s on 4 vCPUs (Intel Xeon).", "r²SCAN+SOC single point with density of states (6 atoms, 8×8×8 k-mesh, 16×16×16 k-mesh for the density of states): 47 s on 4 vCPUs (Intel Xeon).", "Together these used 33 vCPU-minutes."]}}